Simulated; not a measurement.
{"formula": "Sc6PtP2S3", "space_group": "C2/m", "property": "orbital make-up of the electronic states", "method": {"name": "r²SCAN, with Löwdin's projections of the states", "program": "our DFT code", "known_error": "In our tests on 61 crystals, our DFT code and VASP agreed within 0.05 eV on a centre and 1 point on a share nine times in ten, but another choice of orbitals often changes a share by 10 to 60% of itself, and typically moves a centre by 0.1 eV, or by 0.3 for an early metal's d and 0.7 for a metal's p."}, "notes": ["Our DFT code projects the states on free atoms' orbitals, made orthogonal by Löwdin's method, and our own script averages over energy, so counts and shares are approximate.", "A shell's centre is the mean energy of the middle 80% of its filled states, over all its element's atoms, and its marks are the means around their 10% and 90% points. Its count includes its share of the bonds, so a formally empty shell has one too.", "Energies are from the Fermi level, and states are counted down to −12 eV, or −17 for Sc 3d, P 3p and S 3p. A shell may have gaps between its marks, so its centre is a mean and needn't be a level. Weight in a distant band can pull a mark far out, and the centre too.", "Densities of states are of both spins, and are converged to about 5%, except beside narrow peaks and in dips. Those at the Fermi level are averaged over about 0.1 eV, so beside a steep edge they take in its tail.", "The rest of the states lies in shells that aren't named, such as most elements' outer s, or in no orbital, as between the atoms. Most metals' empty p shells aren't projected on, so their neighbours' counts and shares take in part of that weight.", "The d shell of Sc is wide enough to take in part of the neighbours' states, so its weight in the filled states and at the Fermi level can be too high.", "These states are calculated without spin–orbit coupling, which would split Pt 5d."], "structure": {"cell": {"a": 16.406, "b": 3.714, "c": 7.54, "beta": 103.86}, "sites": [["Sc", "4i", 0.1688, 0, 0.0894], ["Sc", "4i", 0.1703, 0, 0.5777], ["Sc", "4i", 0.4991, 0, 0.748], ["Pt", "2a", 0, 0, 0], ["P", "4i", 0.3339, 0, 0.6671], ["S", "2c", 0, 0, 0.5], ["S", "4i", 0.3318, 0, 0.1683]], "relaxed_in": "r²SCAN", "starting_structure": "a calculated one from the Alexandria database"}, "values": {"filled_shells": {"Sc 3d": {"electrons_per_atom": 1.9, "centre_eV": -3.19, "lower_mark_eV": null, "upper_mark_eV": -0.3}, "Pt 5d": {"electrons_per_atom": 9.0, "centre_eV": -3.75, "lower_mark_eV": -4.6, "upper_mark_eV": -2.8}, "P 3p": {"electrons_per_atom": 4.1, "centre_eV": -3.36, "lower_mark_eV": -5.2, "upper_mark_eV": -2.3}, "S 3p": {"electrons_per_atom": 4.8, "centre_eV": -5.07, "lower_mark_eV": -6.3, "upper_mark_eV": -3.5}}, "states_at_the_fermi_level_per_eV_per_atom": 0.48, "mean_states_per_eV_per_atom_in_ranges_from_the_fermi_level": {"−1.5 to 0 eV": 0.22, "−0.3 to 0 eV": 0.44, "0 to 0.3 eV": 0.45, "0 to 1.5 eV": 0.61}, "shares_at_the_fermi_level_percent": {"Sc 3d": 78, "S 3p": 3, "Pt 5d": 2, "P 3p": 2, "the rest": 14}, "states_at_the_fermi_level_per_eV_per_atom_of_its_element": {"Sc 3d": 0.75, "Pt 5d": 0.12, "P 3p": 0.058, "S 3p": 0.058}}, "ground_state": {"method": "r²SCAN", "program": "our DFT code", "energy_above_hull_meV_per_atom": 70, "magnetic_order": "none"}, "notes_on_the_results": {"notes": ["Part of Sc 3d lies far down, among the s bands, which pull its lower mark down to −7.9 eV, so that isn't given as a value.", "Within 1.5 eV of the Fermi level the density of states, per eV and atom and averaged over about 0.1 eV, is highest (1.02) at the upper end of that range. Unaveraged, it is under 0.002, as in a gap or a very light band, from about −1.67 to −1.07 eV."]}, "run_times": {"this_property": ["Our DFT code, r²SCAN single point with density of states (12 atoms, 500 k-points, 2,916-point k-mesh for the density of states): 68 s on 16 vCPUs (AMD EPYC)."]}}